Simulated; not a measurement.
{"formula": "Ba2SrWO6", "space_group": "C2/m", "property": "elastic stiffness", "method": {"name": "r²SCAN, from the stresses under strains of about 1% with the atoms relaxed, at 0 K", "program": "dft", "known_error": "In our tests of r²SCAN on semiconductors and insulators without moments, the bulk modulus was typically 6% from the measured one (167 crystals), and the shear modulus 4%, mostly too high (57)."}, "notes": ["The constants are the independent ones, in Voigt's notation, with x along a and y in the plane of a and b.", "The first three moduli are a polycrystal's, as Hill's means of Reuss's and Voigt's bounds, and they give the sound speeds and the Debye temperature. The hydrostatic bulk modulus is a single crystal's, in the limit of zero pressure. The minimum conductivity is Cahill's estimate of what vibrations alone would carry in the same solid fully disordered, at high temperature, and isn't the crystal's.", "An elastically stable crystal can still have unstable vibrations.", "The values leave out spin–orbit coupling.", "The remaining notes are on the crystal's structure and ground state.", "In a wide-gap oxide of Ti, V, Nb, Ta, Mo or W, the gap in r²SCAN is typically 0 to 15% below the measured edge of absorption, by our tests."], "values": {"bulk_modulus_GPa": 114, "shear_modulus_GPa": 37.8, "young_modulus_GPa": 102, "poisson_ratio": 0.35, "elastically_stable": true, "elastic_constants_GPa": {"C11": 195, "C12": 62.0, "C13": 85.3, "C22": 179, "C23": 94.1, "C33": 173, "C44": 27.2, "C55": 60.1, "C66": 23.2, "C15": 11.7, "C25": -15.9, "C35": -15.2, "C46": -8.3}, "density_g_per_cm3": 6.73, "hydrostatic_bulk_modulus_GPa": 113, "bulk_modulus_bounds_GPa": [113, 114], "shear_modulus_bounds_GPa": [33.2, 42.4], "universal_anisotropy_index": 1.4, "bulk_over_shear_modulus": 3.01, "young_moduli_along_x_y_z_GPa": [144, 124, 104], "linear_compressibilities_along_x_y_z_per_TPa": [2.84, 3.28, 2.69], "longitudinal_sound_speed_km_per_s": 4.94, "transverse_sound_speed_km_per_s": 2.37, "mean_sound_speed_km_per_s": 2.66, "debye_temperature_K": 316, "minimum_lattice_thermal_conductivity_W_per_m_K": 0.85}, "structure": {"cell": {"a": 10.444, "b": 6.036, "c": 6.138, "beta": 125.03}, "sites": [["Ba", "4i", 0.2477, 0, 0.7409], ["Sr", "2a", 0, 0, 0], ["W", "2d", 0, 0.5, 0.5], ["O", "4i", 0.2815, 0, 0.2089], ["O", "8j", 0.0404, 0.2749, 0.3233]], "relaxed_in": "r²SCAN", "starting_structure": "a calculated one from the Materials Project"}, "ground_state": {"method": "r²SCAN", "program": "dft", "energy_above_hull_meV_per_atom": 0, "magnetic_order": "none"}, "run_times": {"this_property": ["r²SCAN relaxation in a fixed cell for the elastic constants, 7 runs (10 atoms, 5×5×5 k-mesh): from 14 s to 2.0 min (both of those: 4 steps) on 4 vCPUs, summing to 5.4 min.", "r²SCAN relaxation in a fixed cell for the elastic constants, 2 runs (10 atoms, 5×5×5 k-mesh, 4 steps): 7 to 8 s each on 16 vCPUs (AMD EPYC).", "Together these used 26 vCPU-minutes."]}}